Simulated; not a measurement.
{"material": "amorphous Hf₀.₉Al₀.₁O₁.₉₅ on Si", "family": "amorphous insulators on silicon, germanium and other cubic channels", "design": {"channel": "Si", "host": "Hf", "guest": "Al", "share": 0.1, "nitrogen": 0}, "what": "one periodic stack of amorphous Hf₀.₉Al₀.₁O₁.₉₅ and Si(001), with two interfaces", "formula": "Al4Hf34O90Si88", "method": "A stack is periodic, with two abrupt interfaces on Si(001), and has no native oxide, interlayer, hydrogen or fixed charge. The insulator has just enough extra anions to take the electrons of the faces' cut bonds. The insulator was melted and quenched between the faces by the learned potential PET-MAD, with every mass set to 25 u, under restraints that keep the channel whole, its back bonds free of anions, the anions apart and the film unpolarised. Then r²SCAN relaxed it for up to about eight steps at one k-point, with the channel's inner planes held, and lined up the two sides by the potentials at their atoms. The insulator's edges are medians over 6 cells of the glass alone, which PET-MAD quenched and r²SCAN relaxed. They are from PBE0 with 1/ε∞ of exact exchange, in one snapshot of PET-MAD's zero-point and 300 K vibrations. The channel's edges are HSE06's at r²SCAN's lattice, with the valence edge raised as spin–orbit coupling raises r²SCAN's. The code is our DFT code, but for the channel's lattice and spin–orbit shift and the glass's ε∞, which are VASP's.", "check_against_measurements": {"summary": "This method failed its check, against internal photoemission from one group on 12 channels and photoemission from seven groups on silicon. Between channels, a change in the insulator's conduction edge over the channel's valence edge was 0.68 eV off (root mean square), where 0.5 was allowed and predicting no change gives 0.70. A change of insulator was 0.69 eV off for electrons, against 0.64, and 0.87 for holes, against 0.92. Without silica, both were about twice as far off as predicting no change. Against internal photoemission, the conduction edges of insulators other than silica lay 0.5 eV too low on silicon, on average, and 0.5 eV too high on germanium. Barriers for holes were 0.7 eV too high on average, and Al₂O₃'s and HfO₂'s on silicon 0.9 to 2.3 eV too high. Nine of the alloy channels weren't compared, SiGe among them. The channel's gap, which the barrier for electrons subtracts, is unchecked, as are the density, the permittivity and the bonds.", "properties": {}}, "caveats": ["The potential feels no long-range field, and it sets where the ions near the interface end up, and so the interface's dipole. Melting eight pairs again in r²SCAN moved their mean barriers by up to 0.7 eV, and the standard errors leave that out.", "A stack has a gap if r²SCAN gives it over 0.3 eV at its one k-point. The others are averaged in, and the mean is unsound if they are the majority.", "By our own rule, a cell is partly crystallised if its cations' strongest Bragg peak is over half a perfect crystal's. Glassy ones have 0.15 to 0.4 of it, and some lie between.", "The hybrid's gaps of these glasses can miss those of real films by about 2 eV either way. Silica's is 9.9 eV against a measured 8.9 (Afanas'ev and Stesmans, 2000)."], "against_photoemission": "This very pair wasn't compared. In the check's HfO₂ on Si, the insulator's conduction edge over the channel's valence edge is 0.65 eV below the median of 3 series of measurements (whose values span 0.1 eV), and the barrier for holes is 1.12 eV above the median of 6 series of measurements (whose values span 0.6 eV). In the check's Hf₀.₉Si₀.₁O₂ on Si, the insulator's conduction edge over the channel's valence edge is 0.25 eV below one group's measured value, and the barrier for holes is 0.63 eV above one group's measured value. This design may miss by another amount.", "this_stack": {"electron_barrier_ev": 1.427, "hole_barrier_ev": 3.524, "r2scan_gap_at_one_k_point_ev": 0.699}, "mean_of_all_stacks": {"electron_barrier_ev": 1.176, "hole_barrier_ev": 3.774, "percent_with_a_gap": 100.0}, "partly_crystallised": false, "strongest_bragg_peak_of_the_cations": 0.23, "mean_atom_of_the_channel_faces": {"bonds_to_insulator_anions": 1.938, "bonds_to_insulator_cations": 0.0, "bonds_along_the_face": 0.0, "share_with_under_four_bonds": 0.062}, "largest_force_left_ev_angstrom": 0.095, "quench_ps": 13.8, "structure_from_learned_potential": {"lattice_angstrom": [[10.88, 0.0, 0.0], [0.0, 10.88, 0.0], [0.0, 0.0, 30.581]], "sites_fractional": [["Si", 0.9677, 0.9675, 0.4324], ["Si", 0.2735, 0.2809, 0.4431], ["Si", 0.9723, 0.4854, 0.4513], ["Si", 0.2837, 0.766, 0.4439], ["Si", 0.471, 0.9924, 0.4435], ["Si", 0.7664, 0.2742, 0.4469], ["Si", 0.493, 0.4769, 0.4439], ["Si", 0.7526, 0.7847, 0.4525], ["Si", 0.1228, 0.3886, 0.4035], ["Si", 0.3681, 0.1311, 0.3986], ["Si", 0.1306, 0.8662, 0.4007], ["Si", 0.3851, 0.6227, 0.3998], ["Si", 0.6285, 0.3715, 0.3983], ["Si", 0.8729, 0.1335, 0.4006], ["Si", 0.6218, 0.8847, 0.4021], ["Si", 0.8624, 0.6301, 0.4077], ["Si", 0.006, 0.255, 0.3573], ["Si", 0.2466, 0.0006, 0.3556], ["Si", 0.9935, 0.7441, 0.3584], ["Si", 0.2503, 0.504, 0.3564], ["Si", 0.5009, 0.2482, 0.3549], ["Si", 0.7496, 0.0021, 0.3563], ["Si", 0.5055, 0.7525, 0.3561], ["Si", 0.751, 0.5046, 0.357], ["Si", 0.125, 0.125, 0.3113], ["Si", 0.375, 0.375, 0.3113], ["Si", 0.125, 0.625, 0.3113], ["Si", 0.375, 0.875, 0.3113], ["Si", 0.625, 0.125, 0.3113], ["Si", 0.875, 0.375, 0.3113], ["Si", 0.625, 0.625, 0.3113], ["Si", 0.875, 0.875, 0.3113], ["Si", 0.0, 0.0, 0.2668], ["Si", 0.25, 0.25, 0.2668], ["Si", 0.0, 0.5, 0.2668], ["Si", 0.25, 0.75, 0.2668], ["Si", 0.5, 0.0, 0.2668], ["Si", 0.75, 0.25, 0.2668], ["Si", 0.5, 0.5, 0.2668], ["Si", 0.75, 0.75, 0.2668], ["Si", 0.125, 0.375, 0.2224], ["Si", 0.375, 0.125, 0.2224], ["Si", 0.125, 0.875, 0.2224], ["Si", 0.375, 0.625, 0.2224], ["Si", 0.625, 0.375, 0.2224], ["Si", 0.875, 0.125, 0.2224], ["Si", 0.625, 0.875, 0.2224], ["Si", 0.875, 0.625, 0.2224], ["Si", 0.0, 0.25, 0.1779], ["Si", 0.25, 0.0, 0.1779], ["Si", 0.0, 0.75, 0.1779], ["Si", 0.25, 0.5, 0.1779], ["Si", 0.5, 0.25, 0.1779], ["Si", 0.75, 0.0, 0.1779], ["Si", 0.5, 0.75, 0.1779], ["Si", 0.75, 0.5, 0.1779], ["Si", 0.125, 0.125, 0.1334], ["Si", 0.375, 0.375, 0.1334], ["Si", 0.125, 0.625, 0.1334], ["Si", 0.375, 0.875, 0.1334], ["Si", 0.625, 0.125, 0.1334], ["Si", 0.875, 0.375, 0.1334], ["Si", 0.625, 0.625, 0.1334], ["Si", 0.875, 0.875, 0.1334], ["Si", 0.9982, 0.9999, 0.0887], ["Si", 0.2498, 0.2514, 0.0889], ["Si", 0.9971, 0.5004, 0.0877], ["Si", 0.2517, 0.7491, 0.0892], ["Si", 0.5038, 0.9967, 0.0911], ["Si", 0.7491, 0.2454, 0.0883], ["Si", 0.5012, 0.4966, 0.0869], ["Si", 0.7516, 0.745, 0.0875], ["Si", 0.1233, 0.3729, 0.0438], ["Si", 0.3787, 0.1212, 0.0488], ["Si", 0.1239, 0.8749, 0.0459], ["Si", 0.374, 0.6224, 0.0433], ["Si", 0.6216, 0.364, 0.0422], ["Si", 0.868, 0.1139, 0.0428], ["Si", 0.6228, 0.8701, 0.0457], ["Si", 0.8662, 0.6165, 0.0399], ["Si", 0.9782, 0.2587, 0.0028], ["Si", 0.2715, 0.9842, 0.0047], ["Si", 0.0179, 0.7316, 0.0028], ["Si", 0.2236, 0.5242, 0.0005], ["Si", 0.5176, 0.2116, 0.9997], ["Si", 0.7253, 0.001, 0.9963], ["Si", 0.4755, 0.7723, 0.0013], ["Si", 0.7634, 0.4567, 0.995], ["O", 0.7809, 0.3034, 0.8677], ["Hf", 0.3012, 0.6602, 0.685], ["O", 0.9298, 0.7003, 0.6159], ["O", 0.1795, 0.8009, 0.6885], ["O", 0.6625, 0.1072, 0.7012], ["O", 0.5758, 0.7511, 0.8495], ["O", 0.7587, 0.7469, 0.8999], ["Hf", 0.6046, 0.8502, 0.9062], ["Hf", 0.8039, 0.123, 0.8485], ["O", 0.2479, 0.2606, 0.8926], ["Hf", 0.0427, 0.1611, 0.7776], ["O", 0.368, 0.8743, 0.9915], ["Hf", 0.3604, 0.1213, 0.9118], ["O", 0.4733, 0.583, 0.6941], ["Hf", 0.1478, 0.3877, 0.6456], ["O", 0.8905, 0.1709, 0.6363], ["O", 0.5326, 0.7477, 0.953], ["O", 0.4539, 0.4328, 0.7805], ["Hf", 0.7477, 0.6622, 0.84], ["Hf", 0.3658, 0.288, 0.8124], ["Hf", 0.9114, 0.5008, 0.7347], ["O", 0.4673, 0.6796, 0.5465], ["O", 0.3881, 0.3733, 0.4572], ["Hf", 0.0746, 0.1674, 0.8998], ["O", 0.4291, 0.1243, 0.6442], ["Hf", 0.0263, 0.8482, 0.7258], ["O", 0.9343, 0.0033, 0.5796], ["O", 0.9666, 0.3993, 0.6836], ["O", 0.6138, 0.5164, 0.8583], ["O", 0.1041, 0.5282, 0.8458], ["O", 0.8996, 0.5803, 0.7983], ["O", 0.1954, 0.9568, 0.6155], ["Al", 0.2834, 0.9114, 0.75], ["O", 0.4113, 0.2006, 0.5607], ["O", 0.4522, 0.1696, 0.8539], ["O", 0.0322, 0.1851, 0.9614], ["Hf", 0.2834, 0.6486, 0.5485], ["O", 0.9882, 0.2117, 0.8406], ["Hf", 0.9118, 0.8577, 0.9034], ["O", 0.6814, 0.132, 0.7975], ["O", 0.8732, 0.8808, 0.4592], ["O", 0.5656, 0.3596, 0.5526], ["O", 0.4277, 0.9427, 0.8916], ["O", 0.7905, 0.5348, 0.5536], ["O", 0.2057, 0.2395, 0.7918], ["O", 0.7415, 0.4486, 0.7331], ["O", 0.3118, 0.3562, 0.6175], ["O", 0.746, 0.9339, 0.9485], ["Hf", 0.0997, 0.7906, 0.6208], ["Hf", 0.4905, 0.1408, 0.7062], ["Hf", 0.5836, 0.1643, 0.5343], ["O", 0.3771, 0.8791, 0.4548], ["O", 0.8869, 0.791, 0.8369], ["O", 0.9846, 0.8984, 0.6613], ["Hf", 0.4649, 0.591, 0.8285], ["O", 0.5691, 0.5263, 0.485], ["Al", 0.7188, 0.4383, 0.8934], ["O", 0.7066, 0.2221, 0.4907], ["O", 0.8434, 0.5321, 0.8749], ["O", 0.676, 0.0001, 0.5514], ["O", 0.3815, 0.9806, 0.7094], ["O", 0.9757, 0.7993, 0.9583], ["O", 0.6968, 0.4669, 0.9479], ["O", 0.6867, 0.7672, 0.4995], ["O", 0.1999, 0.0403, 0.8761], ["Hf", 0.5272, 0.0314, 0.816], ["O", 0.2191, 0.2303, 0.4887], ["O", 0.6008, 0.9216, 0.7638], ["Hf", 0.4951, 0.3128, 0.6145], ["O", 0.2706, 0.4845, 0.9521], ["O", 0.9242, 0.0391, 0.8935], ["O", 0.4542, 0.1666, 0.7709], ["O", 0.448, 0.9152, 0.5815], ["Al", 0.5639, 0.6526, 0.6431], ["O", 0.8751, 0.3717, 0.4584], ["Hf", 0.563, 0.4602, 0.7295], ["O", 0.5484, 0.5048, 0.6167], ["Hf", 0.2121, 0.4432, 0.8939], ["O", 0.9123, 0.1558, 0.728], ["O", 0.7241, 0.9198, 0.6431], ["O", 0.1254, 0.7723, 0.7769], ["O", 0.9466, 0.6732, 0.7098], ["O", 0.3265, 0.6978, 0.8497], ["O", 0.0433, 0.3618, 0.8982], ["Hf", 0.2621, 0.2963, 0.5476], ["O", 0.3497, 0.9408, 0.8038], ["O", 0.9789, 0.3591, 0.776], ["O", 0.462, 0.7857, 0.6622], ["O", 0.2041, 0.5103, 0.6894], ["O", 0.0574, 0.4672, 0.5982], ["O", 0.9005, 0.0405, 0.7985], ["Hf", 0.5429, 0.7722, 0.7302], ["O", 0.106, 0.2114, 0.6679], ["Hf", 0.5881, 0.8302, 0.553], ["Hf", 0.9523, 0.4077, 0.8412], ["O", 0.1032, 0.7169, 0.5602], ["O", 0.5845, 0.637, 0.7743], ["O", 0.1329, 0.9982, 0.7497], ["O", 0.3612, 0.7568, 0.7434], ["O", 0.2484, 0.0553, 0.9589], ["O", 0.1186, 0.6269, 0.9887], ["O", 0.2449, 0.7061, 0.4891], ["O", 0.6735, 0.6908, 0.6873], ["Hf", 0.9644, 0.5779, 0.5609], ["O", 0.5092, 0.0511, 0.4893], ["O", 0.6402, 0.1893, 0.6009], ["O", 0.5128, 0.3231, 0.6884], ["O", 0.6237, 0.1097, 0.9867], ["O", 0.3575, 0.4451, 0.8531], ["O", 0.1214, 0.2223, 0.5782], ["Hf", 0.044, 0.6948, 0.8254], ["O", 0.0113, 0.5364, 0.4986], ["O", 0.452, 0.2308, 0.9523], ["O", 0.8797, 0.3635, 0.9867], ["O", 0.8394, 0.8774, 0.727], ["O", 0.6529, 0.7172, 0.5984], ["O", 0.2773, 0.4759, 0.5393], ["Al", 0.9482, 0.2409, 0.682], ["Hf", 0.768, 0.0365, 0.7472], ["Hf", 0.8229, 0.7792, 0.6619], ["O", 0.6621, 0.0008, 0.8652], ["Hf", 0.0577, 0.0909, 0.6135], ["O", 0.2641, 0.6881, 0.6198], ["Hf", 0.7701, 0.0546, 0.606], ["Hf", 0.3741, 0.9493, 0.6369], ["O", 0.096, 0.8073, 0.875], ["Hf", 0.611, 0.5352, 0.5497], ["Hf", 0.2757, 0.8733, 0.8596]]}, "structure_after_r2scan": {"lattice_angstrom": [[10.88, 0.0, 0.0], [0.0, 10.88, 0.0], [0.0, 0.0, 30.581]], "sites_fractional": [["Si", 0.9672, 0.9661, 0.4296], ["Si", 0.2745, 0.279, 0.4419], ["Si", 0.9723, 0.4803, 0.4515], ["Si", 0.2786, 0.7677, 0.4408], ["Si", 0.4792, 0.9819, 0.4453], ["Si", 0.7642, 0.2731, 0.4458], ["Si", 0.4901, 0.4779, 0.4437], ["Si", 0.7579, 0.7798, 0.4484], ["Si", 0.1226, 0.3863, 0.4035], ["Si", 0.3767, 0.1284, 0.4014], ["Si", 0.1318, 0.8695, 0.3978], ["Si", 0.3829, 0.6224, 0.3997], ["Si", 0.6274, 0.3738, 0.3987], ["Si", 0.8716, 0.1345, 0.3999], ["Si", 0.6236, 0.8806, 0.4005], ["Si", 0.8667, 0.6252, 0.4069], ["Si", 0.0059, 0.2547, 0.3567], ["Si", 0.252, 0.0045, 0.3555], ["Si", 0.9933, 0.7433, 0.3573], ["Si", 0.2496, 0.5029, 0.3562], ["Si", 0.5018, 0.2483, 0.3553], ["Si", 0.7493, 0.0012, 0.3555], ["Si", 0.5037, 0.7504, 0.3555], ["Si", 0.7511, 0.5036, 0.3564], ["Si", 0.125, 0.125, 0.3113], ["Si", 0.375, 0.375, 0.3113], ["Si", 0.125, 0.625, 0.3113], ["Si", 0.375, 0.875, 0.3113], ["Si", 0.625, 0.125, 0.3113], ["Si", 0.875, 0.375, 0.3113], ["Si", 0.625, 0.625, 0.3113], ["Si", 0.875, 0.875, 0.3113], ["Si", 0.0, 0.0, 0.2668], ["Si", 0.25, 0.25, 0.2668], ["Si", 0.0, 0.5, 0.2668], ["Si", 0.25, 0.75, 0.2668], ["Si", 0.5, 0.0, 0.2668], ["Si", 0.75, 0.25, 0.2668], ["Si", 0.5, 0.5, 0.2668], ["Si", 0.75, 0.75, 0.2668], ["Si", 0.125, 0.375, 0.2224], ["Si", 0.375, 0.125, 0.2224], ["Si", 0.125, 0.875, 0.2224], ["Si", 0.375, 0.625, 0.2224], ["Si", 0.625, 0.375, 0.2224], ["Si", 0.875, 0.125, 0.2224], ["Si", 0.625, 0.875, 0.2224], ["Si", 0.875, 0.625, 0.2224], ["Si", 0.0, 0.25, 0.1779], ["Si", 0.25, 0.0, 0.1779], ["Si", 0.0, 0.75, 0.1779], ["Si", 0.25, 0.5, 0.1779], ["Si", 0.5, 0.25, 0.1779], ["Si", 0.75, 0.0, 0.1779], ["Si", 0.5, 0.75, 0.1779], ["Si", 0.75, 0.5, 0.1779], ["Si", 0.125, 0.125, 0.1334], ["Si", 0.375, 0.375, 0.1334], ["Si", 0.125, 0.625, 0.1334], ["Si", 0.375, 0.875, 0.1334], ["Si", 0.625, 0.125, 0.1334], ["Si", 0.875, 0.375, 0.1334], ["Si", 0.625, 0.625, 0.1334], ["Si", 0.875, 0.875, 0.1334], ["Si", 0.0005, 0.9989, 0.0891], ["Si", 0.2488, 0.2521, 0.089], ["Si", 0.9967, 0.5011, 0.0874], ["Si", 0.253, 0.7507, 0.089], ["Si", 0.5004, 0.9992, 0.0911], ["Si", 0.7483, 0.2469, 0.0887], ["Si", 0.5004, 0.5004, 0.0872], ["Si", 0.7513, 0.745, 0.0873], ["Si", 0.1237, 0.3735, 0.0436], ["Si", 0.3756, 0.1238, 0.0476], ["Si", 0.1284, 0.8778, 0.045], ["Si", 0.3764, 0.6274, 0.0423], ["Si", 0.6214, 0.3701, 0.0428], ["Si", 0.8702, 0.1148, 0.0446], ["Si", 0.6205, 0.8719, 0.0467], ["Si", 0.8672, 0.618, 0.0386], ["Si", 0.9784, 0.258, 0.0038], ["Si", 0.2719, 0.989, 0.0015], ["Si", 0.0247, 0.7306, 0.0038], ["Si", 0.227, 0.5239, 0.0013], ["Si", 0.519, 0.2175, 0.0015], ["Si", 0.7232, 0.007, 0.0004], ["Si", 0.4774, 0.7794, 0.9998], ["Si", 0.7656, 0.4558, 0.9948], ["O", 0.8071, 0.2927, 0.8694], ["Hf", 0.3002, 0.6766, 0.6759], ["O", 0.9312, 0.707, 0.6172], ["O", 0.1651, 0.7975, 0.6816], ["O", 0.6898, 0.1218, 0.7012], ["O", 0.6087, 0.7345, 0.8514], ["O", 0.7941, 0.7523, 0.9024], ["Hf", 0.6326, 0.8474, 0.9084], ["Hf", 0.8301, 0.1135, 0.8493], ["O", 0.2709, 0.2506, 0.8909], ["Hf", 0.0636, 0.1646, 0.7787], ["O", 0.373, 0.8837, 0.9863], ["Hf", 0.3838, 0.1143, 0.9101], ["O", 0.4699, 0.5999, 0.6893], ["Hf", 0.1588, 0.3973, 0.6425], ["O", 0.9103, 0.1708, 0.6325], ["O", 0.5424, 0.7502, 0.9527], ["O", 0.4751, 0.4331, 0.7779], ["Hf", 0.781, 0.653, 0.8466], ["Hf", 0.391, 0.2888, 0.8111], ["Hf", 0.9234, 0.4974, 0.7364], ["O", 0.4536, 0.7113, 0.5388], ["O", 0.386, 0.3737, 0.4583], ["Hf", 0.1007, 0.1567, 0.9048], ["O", 0.4457, 0.1484, 0.6439], ["Hf", 0.0415, 0.8473, 0.7274], ["O", 0.9757, 0.975, 0.5862], ["O", 0.9789, 0.3958, 0.6851], ["O", 0.648, 0.5035, 0.8537], ["O", 0.1316, 0.5111, 0.8465], ["O", 0.9238, 0.5645, 0.8024], ["O", 0.2153, 0.9765, 0.6168], ["Al", 0.311, 0.9361, 0.7476], ["O", 0.4262, 0.2115, 0.5565], ["O", 0.4746, 0.1678, 0.8531], ["O", 0.033, 0.1812, 0.9631], ["Hf", 0.2778, 0.6632, 0.5442], ["O", 0.018, 0.2021, 0.8432], ["Hf", 0.9587, 0.8481, 0.8999], ["O", 0.7086, 0.1326, 0.7979], ["O", 0.8761, 0.8782, 0.4567], ["O", 0.5915, 0.364, 0.5553], ["O", 0.4552, 0.9375, 0.8895], ["O", 0.7931, 0.5457, 0.5529], ["O", 0.2313, 0.2386, 0.7898], ["O", 0.7504, 0.4656, 0.7335], ["O", 0.3228, 0.365, 0.6135], ["O", 0.736, 0.9438, 0.952], ["Hf", 0.087, 0.8203, 0.6148], ["Hf", 0.5192, 0.1615, 0.7047], ["Hf", 0.5975, 0.1526, 0.537], ["O", 0.3741, 0.8773, 0.4541], ["O", 0.9218, 0.7775, 0.8367], ["O", 0.9803, 0.9027, 0.6656], ["Hf", 0.4931, 0.5863, 0.827], ["O", 0.5624, 0.5279, 0.4856], ["Al", 0.7388, 0.4262, 0.8941], ["O", 0.6991, 0.2148, 0.4881], ["O", 0.8701, 0.5199, 0.8812], ["O", 0.7131, 0.9952, 0.55], ["O", 0.4095, 0.999, 0.7065], ["O", 0.9911, 0.8058, 0.9594], ["O", 0.6999, 0.4636, 0.947], ["O", 0.6923, 0.7611, 0.4954], ["O", 0.2248, 0.0296, 0.8739], ["Hf", 0.5545, 0.0331, 0.8146], ["O", 0.2208, 0.2291, 0.4878], ["O", 0.6159, 0.9286, 0.7606], ["Hf", 0.5067, 0.3239, 0.6125], ["O", 0.2811, 0.4804, 0.9538], ["O", 0.9506, 0.0279, 0.8941], ["O", 0.4822, 0.1718, 0.7695], ["O", 0.4805, 0.9591, 0.5796], ["Al", 0.5652, 0.6699, 0.6373], ["O", 0.8727, 0.3687, 0.46], ["Hf", 0.5719, 0.4869, 0.7258], ["O", 0.5448, 0.521, 0.613], ["Hf", 0.2385, 0.4313, 0.895], ["O", 0.9394, 0.1481, 0.7262], ["O", 0.7327, 0.919, 0.6462], ["O", 0.1351, 0.7484, 0.7731], ["O", 0.9474, 0.6672, 0.7119], ["O", 0.3515, 0.6946, 0.8429], ["O", 0.0699, 0.3508, 0.9013], ["Hf", 0.2775, 0.3097, 0.5429], ["O", 0.3773, 0.9456, 0.8015], ["O", 0.9928, 0.3469, 0.7782], ["O", 0.4675, 0.8033, 0.6556], ["O", 0.2146, 0.5205, 0.6844], ["O", 0.0622, 0.4777, 0.5977], ["O", 0.9239, 0.0384, 0.7981], ["Hf", 0.5411, 0.7879, 0.7241], ["O", 0.1241, 0.2173, 0.6647], ["Hf", 0.5863, 0.8455, 0.5428], ["Hf", 0.9755, 0.3957, 0.8449], ["O", 0.0925, 0.729, 0.5566], ["O", 0.5697, 0.6502, 0.7684], ["O", 0.1557, 0.9938, 0.7498], ["O", 0.3591, 0.7809, 0.7342], ["O", 0.2457, 0.0614, 0.9547], ["O", 0.1227, 0.6254, 0.9874], ["O", 0.2256, 0.7113, 0.4848], ["O", 0.6715, 0.6946, 0.6838], ["Hf", 0.967, 0.5863, 0.56], ["O", 0.5304, 0.011, 0.4945], ["O", 0.6578, 0.1786, 0.6004], ["O", 0.5351, 0.3413, 0.6856], ["O", 0.632, 0.1231, 0.9913], ["O", 0.3867, 0.4403, 0.8542], ["O", 0.1334, 0.2398, 0.5734], ["Hf", 0.0758, 0.6774, 0.8249], ["O", 0.0132, 0.5309, 0.4989], ["O", 0.4608, 0.2276, 0.9521], ["O", 0.8798, 0.3604, 0.9859], ["O", 0.8527, 0.8721, 0.732], ["O", 0.6421, 0.7272, 0.5895], ["O", 0.2874, 0.489, 0.5368], ["Al", 0.965, 0.2377, 0.6803], ["Hf", 0.7895, 0.0379, 0.7466], ["Hf", 0.8351, 0.7775, 0.667], ["O", 0.6871, 0.9926, 0.863], ["Hf", 0.0829, 0.1087, 0.6104], ["O", 0.2634, 0.7107, 0.6122], ["Hf", 0.7897, 0.0433, 0.6066], ["Hf", 0.3949, 0.9731, 0.6336], ["O", 0.1305, 0.7933, 0.8743], ["Hf", 0.6159, 0.5468, 0.5483], ["Hf", 0.3064, 0.8702, 0.8568]]}, "definitions": "The barrier for holes is the channel's valence edge less the insulator's, and that for electrons is the insulator's conduction edge less the channel's. By our own rule, the glass's valence edge passes over one filled level for every 20 anions, which in oxides usually puts it 0.2 to 0.7 eV under the highest, and with nitrogen can put it further. Its conduction edge passes over up to as many empty levels that are spread over fewer than ten atoms.", "run_times": ["r²SCAN and HSE06 on the channel's crystal in our DFT code (8 atoms): 26 s on 16 vCPUs (Intel Xeon).", "melt, quench and vibrations of the glass with PET-MAD, 6 runs (103 atoms): 2,058 to 2,235 s each on 4 vCPUs (AMD EPYC).", "r²SCAN relaxation of the glass in our DFT code, 6 runs (103 atoms): 117 to 565 s each on 16 vCPUs (AMD EPYC, Intel Xeon).", "levels of the glass in our DFT code, once with HSE06 and twice with dielectric-dependent PBE0, 6 runs (103 atoms): 446 to 1,844 s each on 16 vCPUs (AMD EPYC, Intel Xeon).", "melt and quench of the insulator on the channel with PET-MAD, 10 runs (216 atoms): 785 to 1,199 s each on 16 vCPUs (AMD EPYC, Intel Xeon).", "r²SCAN relaxation of the stack in our DFT code, 10 runs (216 atoms): 155 to 498 s each on 16 vCPUs (AMD EPYC, Intel Xeon)."]}